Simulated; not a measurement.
{"formula": "SiAs4Se8", "space_group": "F-43m", "property": "pair of antisites", "of": {"defect": "As and Si on each other's sites", "charge": 0}, "method": {"name": "r²SCAN+rVV10 supercell, relaxed in a fixed cell", "program": "dft", "known_error": "It wasn't checked against measurement; in our tests larger cells changed it by up to 0.52 eV, and may change it by more where the two atoms aren't neighbours or leave their sites."}, "notes": ["Two nearby atoms of unlike elements, from among As and Si, were exchanged in a supercell of 65 atoms that repeats every 10.9 Å, and all atoms were relaxed in the fixed cell.", "Only the neutral defect was calculated, though in a crystal with a gap a charged one may cost less."], "caution": "The crystal's structure or ground state is in some doubt; see the notes after the results.", "structure": {"cell": {"a": 10.911}, "sites": [["Si", "4a", 0, 0, 0], ["As", "16e", 0.3853, 0.3853, 0.3853], ["Se", "16e", 0.1207, 0.1207, 0.1207], ["Se", "16e", 0.6193, 0.6193, 0.6193]], "relaxed_in": "r²SCAN+rVV10", "starting_structure": "a calculated one from the Open Quantum Materials Database"}, "values": {"energy_to_exchange_two_nearby_atoms_eV": 1.02}, "ground_state": {"method": "r²SCAN+rVV10", "program": "dft", "energy_above_hull_meV_per_atom": 49, "magnetic_order": "none"}, "notes_on_the_results": {"notes": ["The pair is As–Si (4.56 Å), whose exchange takes 1.02 eV.", "The mean distance to the atoms that were nearest to each site goes from 2.56 to 2.39 Å with Si on As's site (3 Se, which end at 2.32 to 2.51 Å) and from 2.28 to 2.55 Å with As on Si's site (4 Se, which end at 2.40 to 2.96 Å). Those atoms are each site's nearest before the swap, and needn't be so afterwards. The distances that shorten by 0.4 Å or more, to under 3.6 Å, are 1 Se–Si from 2.89 to 2.30 Å, 1 Se–Se from 3.99 to 3.31 Å, 1 Se–Se from 3.86 to 3.34 Å, 1 Se–Se from 3.99 to 3.44 Å and 1 Se–Se from 3.86 to 3.44 Å. One Se atom moves by 0.8 Å.", "The crystal's gap in r²SCAN+rVV10 is 0.70 eV, and the swap leaves no level deep in it, and no free electrons or holes.", "A learned potential (PET-OMat) gave DFT its first guess, and found no other low minimum by pushing the atoms around this pair, leaving aside any in which it goes back.", "The remaining notes are on the crystal's structure and ground state.", "At its size, the gap in r²SCAN+rVV10 is typically 20 to 40% too narrow, by our tests, and can be under half the real one."]}, "run_times": {"this_property": ["The learned potential PET-OMat, relaxations of a supercell with an antisite pair (65 atoms, 1 defect position): 49 s on 16 vCPUs (AMD EPYC).", "r²SCAN+rVV10 relaxation in a fixed cell, 2 runs (65 atoms, 3×3×3 k-mesh): 3.4 min (7 steps) and 5.1 min (13 steps) on 16 vCPUs (AMD EPYC).", "r²SCAN+rVV10 single point, 3 runs (65 atoms): from 2.9 min to 3.3 min (both of those: 3×3×3 k-mesh, spin-polarised) on 16 vCPUs (AMD EPYC), summing to 9.3 min.", "r²SCAN+rVV10 single point, 2 runs (13 atoms): 34 s (135 k-points) and 38 s (225 k-points) on 4 vCPUs (Intel Xeon 6975P-C).", "Together these used 5.0 vCPU-hours.", "Its runs, timed or not, include those on the perfect crystal."]}}